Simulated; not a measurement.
{"formula": "NaPu4Cl10", "space_group": "I4/m", "property": "relaxed structure and formation energy", "method": {"name": "r²SCAN+U (U = 1 eV on Pu)", "program": "dft", "known_error": "On 18 oxides and halides of Np and Pu in our tests, each left out of the fit of its elements' energies, it missed measured formation enthalpies by 0.04 eV per atom on average, but, partly against estimated enthalpies, it put some halides 0.05 to 0.27 too low."}, "notes": ["A learned potential took the relaxation's first steps, and DFT finished it. No distortion of lower symmetry was looked for, except any that an order of spins or orbitals brings, so the crystal may be unstable against one.", "The values with spin–orbit coupling rest on a further run, with no atom moved and the spins started along c. All the others leave it out.", "The hull is built from a list of measured and predicted phases of these elements, in the same method. Most of those were relaxed by a learned potential and then loosely by DFT, which in a few left the potential's cell as it was.", "The energies of the metals with a U, and of O₂, F₂ and Cl₂, each have a shift that is fitted to measured formation enthalpies.", "The density takes Pu's mass number as 244.", "The states at the Fermi level are averaged over about 0.1 eV.", "A label such as Cl1 counts that element's sites, in the structure's order.", "The formation energy is relative to bcc Na, Pu's fitted energy and Cl₂'s fitted energy.", "Our list of phases has no other structure of this formula, so none was compared.", "In our tests, r²SCAN+U put plutonium's dihalides, Pu₂Cl₅ and Pu₂Br₅ 40 to 110 meV per atom below mixtures of the metal and the trihalide. That is doubtful, since a study of the phase diagram of Pu and PuCl₃ found no lower chloride (Los Alamos report LADC-5728).", "The moments on plutonium are the spins alone, without the orbital moment, which opposes the spin and is usually as large or larger. The real moments on plutonium, and their order, may be quite different, and in many such metals they vanish. With five 5f electrons plutonium's real moment is about 1 μB at most, and with six it is zero, so a larger spin here doesn't mean a larger real moment.", "Plutonium has no stable isotope, so this crystal is radioactive.", "The formation energy isn't corrected for spin–orbit coupling.", "r²SCAN+U can choose the wrong magnetic order, or give one to a crystal that really has none."], "caution": "Some of these results are doubtful; see the notes after them.", "values": {"formation_energy_eV_per_atom": -2.363, "energy_above_hull_meV_per_atom": 0, "band_gap_eV": 0.0, "states_at_fermi_level_per_eV_per_atom": 0.82, "unenhanced_sommerfeld_coefficient_mJ_per_K2_per_mol_of_atoms": 1.92, "density_g_per_cm3": 5.55, "volume_Å3_per_atom": 27.02, "magnetic_order": "ferromagnetic", "kind_of_order_is_decided_in_this_method": false, "net_moment_μB_per_formula_unit": 23.0, "band_gap_with_spin_orbit_eV": 0.0, "states_at_fermi_level_with_spin_orbit_per_eV_per_atom": 0.98, "dimensions_of_bonding": 3, "is_polar": false, "nearest_neighbours_Å": {"Pu–Cl": 2.95, "Na–Cl": 3.0}, "neighbours": {"Na": "8 Cl at 3.00 Å [NaCl₈ cube]", "Pu": "8 Cl (2 at 2.95, 4 at 2.96 and 2 at 3.01 Å) [PuCl₈ cube]", "Cl1": "4 Pu at 3.01 Å", "Cl2": "3 Pu (1 at 2.95 and 2 at 2.96 Å) and 1 Na at 3.00 Å"}, "lowest_mixture_of_other_formulas": [{"formula": "NaPu2Cl6", "space_group": "P-3", "share_of_atoms": 0.6, "formation_energy_eV_per_atom": -2.39, "structure_is_from": "our own calculations"}, {"formula": "Pu2Cl5", "space_group": "C2/c", "share_of_atoms": 0.373, "formation_energy_eV_per_atom": -2.451, "structure_is_from": "OQMD"}, {"formula": "Pu", "share_of_atoms": 0.027}], "energy_above_that_mixture_meV_per_atom": -14}, "structure": {"cell": {"a": 10.863, "c": 6.869}, "sites": [["Na", "2a", 0, 0, 0], ["Pu", "8h", 0.2034, 0.3977, 0], ["Cl", "4d", 0, 0.5, 0.25], ["Cl", "16i", 0.0995, 0.2025, 0.2516]], "relaxed_in": "r²SCAN+U (U = 1 eV on Pu)", "before_relaxation": {"source": "a calculated one from the Alexandria database", "space_group": "I4/m", "cell": {"a": 10.829, "c": 6.848}, "sites": [["Na", "2a", 0, 0, 0], ["Pu", "8h", 0.2035, 0.3978, 0], ["Cl", "4d", 0, 0.5, 0.25], ["Cl", "16i", 0.0999, 0.2032, 0.2524]]}}, "notes_on_the_results": {"notes": ["Through its 8 Cl, Na shares edges with 12 Pu. Through its 8 Cl, Pu shares edges with 3 Na and 9 Pu.", "The relaxed crystal is itself among the listed phases, one from Alexandria.", "The lowest calculated mixture of competing phases rests on the fitted energy of Pu, with which that metal's compounds can be off by 1 eV for each of its atoms. Alloys and other metal-rich compounds of Pu are left out in r²SCAN+U, and one of them might lower the mixture.", "The magnetic order is undecided, since the lowest states are too close to rank with confidence.", "In its magnetic order, a distortion strains the crystal by up to 0.6%, which is averaged out in the structure that is given. Before that averaging, half of Pu has 8 Cl at 2.95 to 3.02 Å and half has 8 Cl at 2.93 to 3.02 Å.", "Occupations of the f shells' natural orbitals, out of 1 for each spin, with U = 1 eV on Pu: Pu, majority 1.00 × 3, 0.99 × 2, 0.75, 0.04 and minority 0.03, 0.01 × 6. These 5f orbitals are found without spin–orbit coupling, which would mix them, so the real states are combinations of them.", "The electrons with a U may settle in several states, and this is the lowest that a search found in this cell.", "Any gap is under 0.05 eV. Its Fermi level lies about 0.1 eV below a gap of about 0.8 eV, with 1 hole between them for every 15 atoms.", "Spin–orbit coupling's change in the states at the Fermi level is so large that it may come from a sharp peak in the density of states, and is then unreliable.", "The crystal comes out as a metal with its U, which suits insulators: a U favours moments, and an order of charges or orbitals that would open a gap can be missed."]}, "run_times": {"relaxation_and_ground_state": ["The learned potential PET-OMat, first guess at the structure, which DFT may not use (15 atoms): 9 s on 4 vCPUs (AMD EPYC).", "r²SCAN+U single point, 2 runs (15 atoms, 32 k-points, spin-polarised): 43 to 55 s each on 4 vCPUs (AMD EPYC).", "r²SCAN+U single point, 44 runs (spin-polarised): from 20 s (15 atoms, 3×3×3 k-mesh, light settings) to 2.0 min (60 atoms, 20 k-points, light settings) on 16 vCPUs, summing to 40 min.", "r²SCAN+U single point (60 atoms, 72 k-points, spin-polarised): 26 min on 32 vCPUs (Intel Xeon).", "r²SCAN+U search for the lowest filling of the orbitals, 3 runs (15 atoms, spin-polarised, light settings): from 26 s (12 k-points) to 3.8 min (3×3×3 k-mesh) on 4 vCPUs (AMD EPYC), summing to 5.0 min.", "r²SCAN+U relaxation, 5 runs (15 atoms, spin-polarised): from 3.2 min (96 k-points, 6 steps) to 12 min (288 k-points, 2 steps) on 16 vCPUs, summing to 35 min.", "r²SCAN+U relaxation (30 atoms, 144 k-points, spin-polarised, 3 steps): 3.7 min on 32 vCPUs (AMD EPYC).", "r²SCAN+U single point with band energies, 2 runs (15 atoms, 288 k-points, spin-polarised): 5.5 min (bands at 21 k-points) and 13 min (bands at 324 k-points) on 16 vCPUs (Intel Xeon).", "r²SCAN+U single point with density of states (15 atoms, 80 k-points, 640-point k-mesh for the density of states, spin-polarised): 5.1 min on 16 vCPUs (Intel Xeon).", "r²SCAN+U+SOC single point with density of states (15 atoms, 80 k-points, 640-point k-mesh for the density of states): 25 min on 16 vCPUs (Intel Xeon).", "Together these used 49 vCPU-hours."]}}